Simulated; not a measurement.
{"formula": "Li4PtCrO6", "space_group": "C2", "property": "magnetic ground state among collinear orders", "method": {"name": "r²SCAN", "program": "dft", "known_error": "On insulators without a U in our tests, it told rightly whether a magnet has a net moment or is an antiferromagnet in 124 of 135, missed measured ordered moments by 0.4 μB on average, and gave an order to 9 of 22 that really have none. Its competing phases and elements may have used any of our builds. Put on one zero, their energies agreed within 0.13 meV per atom in nine of ten, but about one magnetic run in fifty ended in another state."}, "notes": ["The moments are spins alone, and a site's is that within a sphere whose radius is about 0.4 of its atom's shortest bond.", "The values with spin–orbit coupling rest on a further run, with no atom moved and the spins started along c. All the others leave it out."], "caution": "Some of these results are doubtful; see the notes after them.", "values": {"magnetic_order": "ferromagnetic", "kind_of_order_is_decided_in_this_method": false, "net_moment_μB_per_formula_unit": 2.0, "magnetisation_T": 0.22, "site_moments_μB": {"Cr": 1.73}, "with_spin_orbit": {"sizes_of_spin_moments_μB": {"Cr": 1.75}, "net_spin_moment_μB_per_formula_unit": 2.01}, "without_it_on_the_same_k_points": {"sizes_of_spin_moments_μB": {"Cr": 1.73}, "net_spin_moment_μB_per_formula_unit": 2.0}, "list_of_orders": [{"order": "spins opposed in none of the Cr–Cr pairs at 5.03 Å and 1/3 at 5.05 Å", "energy_meV_per_magnetic_atom": -0.1}, {"order": "parallel spins", "energy_meV_per_magnetic_atom": 0}, {"order": "spins opposed in all of the Cr–Cr pairs at 5.03 Å and 2/3 at 5.05 Å", "energy_meV_per_magnetic_atom": 1.3}, {"order": "spins opposed in all of the Cr–Cr pairs at 5.03 Å and 1/3 at 5.05 Å", "energy_meV_per_magnetic_atom": 2.0}]}, "structure": {"cell": {"a": 5.03, "b": 8.751, "c": 5.047, "beta": 109.48}, "sites": [["Li", "2a", 0, 0, 0], ["Li", "2a", 0, 0.3204, 0], ["Li", "2a", 0, 0.656, 0], ["Li", "2b", 0, 0.1563, 0.5], ["Pt", "2b", 0, 0.4921, 0.5], ["Cr", "2b", 0, 0.8241, 0.5], ["O", "4c", 0.2287, 0.6646, 0.7334], ["O", "4c", 0.2389, 0.8284, 0.274], ["O", "4c", 0.2583, 0.4808, 0.267]], "relaxed_in": "r²SCAN", "starting_structure": "a calculated one from the Open Quantum Materials Database"}, "ground_state": {"method": "r²SCAN", "program": "dft", "energy_above_hull_meV_per_atom": 36}, "notes_on_the_results": {"notes": ["By their coarse meshes of k-points, the list's energies can be several meV off.", "The magnetic order is undecided, since the lowest states are too close to rank with confidence. One of them has opposed spins and no net moment, and the values are for another.", "No state is clearly lower than this one, of those found from 11 collinear starts. The list's distances and energies, per Cr, are from rougher runs with fewer k-points, on the structure relaxed from parallel spins. With the full k-points, and relaxed only where that promised a gain, the best other state lies 0.1 meV per Cr lower. That is so slight that parallel spins are shown by convention. The gap depends on the order: in r²SCAN and on the same k-points, another state, with opposed spins and no net moment, has a gap that is 0.13 eV wider. The list leaves out further states, from +2.4 up.", "Without a U, the gap in r²SCAN of a compound with moments on an open d shell can be several times too narrow."]}}